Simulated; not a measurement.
{"formula": "BaO", "space_group": "Fm-3m", "property": "the band gap in LAK, TASK, mTASK or HLE17, semilocal stand-ins for a hybrid", "method": {"name": "a meta-GGA made for gaps, starting from the crystal as relaxed in r²SCAN", "program": "VASP 6.6.1", "settings": {"functional": "HLE17"}, "run_in": "HLE17", "in_general": "Each meta-GGA is self-consistent on the ground state's structure and magnetic order, without spin–orbit coupling. In our tests against measured gaps, mean errors for s–p semiconductors and wide-gap insulators were: TASK +0.1 and −0.5 eV, mTASK +0.4 and +0.5, LAK −0.2 and −2.4, HLE17 −0.3 and −1.7, and r²SCAN −0.6 and −2.5. All were low for oxides with empty d shells, and TASK averaged −0.7 in oxides and fluorides. VASP gives the levels, and our own scripts find the band edges. Any check in GPAW calls Libxc through a wrapper of our own for LAK and HLE17, and makes some of its PAW files afresh.", "caveats": ["HLE17's authors scaled its exchange and correlation empirically, partly to match semiconductors' measured band gaps, and this crystal may have been among those used."]}, "structure": {"cell": {"a": 5.544}, "sites": [["Ba", "4a", 0, 0, 0], ["O", "4b", 0.5, 0.5, 0.5]], "relaxed_in": "r²SCAN", "starting_structure": "a measured one from the Crystallography Open Database"}, "values": {"band_gap_in_HLE17_in_eV": 3.23, "excess_of_the_least_direct_gap_over_the_band_gap_in_HLE17_in_eV": 0}, "notes_on_the_results": {"notes": ["Band gap in HLE17, by VASP, on the structure that r²SCAN gave: 3.23 eV, direct, at X.", "Band gap in r²SCAN itself, by our DFT code in the ground state: 2.38 eV, direct, at X."]}, "run_times": {"this_calculation": ["VASP, HLE17 ground state and band-edge search (2 atoms, 6×6×6 k-mesh): 57 s on 16 vCPUs (AMD EPYC)."]}}